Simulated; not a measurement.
{"material": "amorphous Hf₇₀Lu₃₀ oxynitride with 50% N", "nominal_atomic_percent": {"Hf": 28.23, "Lu": 12.1, "N": 29.84, "O": 29.84}, "how_its_cells_were_made": "The learned potential PET-MAD-S 1.6 cooled 6 melts of about 101 atoms (starting temperature 4400 to 4500 K) at 98 to 300 K/ps, with its pressure corrected to DFT's, to 45% of their starting temperature, and then to 300 K in a few ps. VASP, in r²SCAN+rVV10 without spin, then relaxed each glass's atoms and volume at 0 K. Springs kept the hot anions from pairing. So fast a quench leaves more disorder than a real glass has, and the composition may really crystallise or unmix.", "cell": "Number 2 of 6. One cell's values scatter about the glass's.", "atoms_in_the_cell": {"Hf": 29, "Lu": 12, "N": 30, "O": 31}, "structure": {"method": "A learned potential's quench, last relaxed in r²SCAN+rVV10 by our DFT code.", "cubic_cell_side_angstrom": 11.006, "positions_angstrom": {"Hf": [[1.84, 4.08, 0.73], [1.59, 7.38, 6.24], [5.21, 6.1, 1.12], [6.51, 8.56, 2.72], [10.39, 2.12, 5.15], [1.43, 5.83, 9.34], [0.37, 10.51, 6.73], [1.78, 0.9, 1.12], [9.13, 6.93, 9.68], [6.93, 2.75, 4.88], [6.24, 9.17, 10.33], [10.01, 3.85, 10.48], [2.97, 10.73, 8.75], [3.51, 7.1, 3.46], [5.57, 1.16, 8.09], [9.66, 7.43, 4.26], [10.8, 0.69, 9.76], [7.46, 1.42, 10.8], [0.26, 6.82, 1.61], [8.24, 5.02, 1.79], [0.48, 8.71, 9.56], [4.16, 3.4, 2.98], [3.06, 8.92, 0.67], [6.71, 4.95, 9.55], [8.22, 2.83, 7.76], [1.41, 2.94, 7.85], [8.28, 10.49, 7.99], [1.08, 4.65, 4.34], [9.88, 1.84, 2.01]], "Lu": [[9.31, 9.53, 1.54], [4.14, 7.16, 8.95], [3.22, 1.49, 5.45], [1.25, 9.76, 3.71], [9.77, 5.24, 6.65], [5.14, 0.39, 2.28], [4.41, 3.18, 10.42], [6.52, 5.79, 4.26], [3.99, 4.86, 6.68], [7.85, 10.65, 4.8], [4.86, 9.26, 5.79], [7.22, 7.35, 7.13]], "N": [[1.17, 0.59, 5.19], [6.7, 10.93, 9.28], [4.12, 11.0, 7.01], [1.14, 0.97, 8.22], [8.02, 5.51, 8.11], [8.79, 3.32, 5.88], [4.58, 8.04, 1.66], [9.81, 5.98, 2.73], [1.93, 3.82, 9.57], [6.6, 2.82, 9.2], [2.55, 6.26, 7.7], [8.25, 6.58, 5.43], [8.34, 9.03, 3.53], [6.98, 6.6, 2.15], [7.01, 1.4, 6.66], [10.2, 10.02, 8.67], [10.19, 8.08, 0.08], [0.23, 5.32, 0.11], [4.55, 5.39, 2.96], [8.64, 2.94, 0.86], [1.46, 10.44, 10.61], [8.51, 5.33, 10.73], [5.13, 1.88, 3.94], [0.53, 3.56, 6.05], [3.13, 2.51, 1.38], [6.86, 9.9, 1.1], [0.17, 6.28, 5.28], [10.83, 6.86, 8.48], [0.36, 2.28, 0.37], [4.19, 9.33, 9.92]], "O": [[7.87, 8.49, 8.99], [2.77, 3.37, 4.33], [9.52, 0.31, 6.3], [4.84, 5.0, 8.69], [2.03, 7.94, 2.24], [8.97, 1.35, 9.01], [3.1, 10.56, 2.05], [5.96, 6.97, 10.2], [2.12, 7.54, 10.34], [3.29, 2.89, 7.04], [7.33, 3.99, 3.33], [7.24, 9.48, 6.53], [5.33, 7.63, 4.33], [10.89, 3.05, 3.39], [10.77, 8.55, 2.77], [3.42, 5.26, 0.15], [10.19, 3.57, 8.48], [0.31, 0.25, 2.33], [0.11, 8.91, 5.48], [9.27, 0.4, 0.49], [2.84, 8.62, 4.93], [8.73, 1.36, 3.73], [5.82, 10.18, 3.98], [1.63, 5.3, 2.42], [5.77, 1.67, 0.73], [5.12, 7.57, 7.13], [2.74, 5.97, 5.05], [3.93, 1.33, 9.45], [5.83, 4.26, 5.65], [5.99, 4.37, 0.46], [1.74, 9.17, 7.77]]}}, "density": {"method": "The volume that VASP's r²SCAN+rVV10 gave after the learned potential's quench.", "known_error": "It was 4% from the measured density (root mean square) in 45 oxide glasses and dense films.", "g_per_cm3": 10.2}, "thermal_conductivity": {"method": "Calculated by the harmonic theory of Allen and Feldman, in r²SCAN+rVV10 without spin, by our plane-wave PAW DFT code. That relaxed the cell's atoms again at its volume, to 0.003 eV/Å, and found its force constants by perturbation theory, at 500 eV and Γ. They were interpolated to 4×4×4 wavevectors, with the long-ranged forces of the Born charges. A mode's diffusivity sums its couplings to the others by the heat flux, and we gave that sum's delta function a Gaussian's standard deviation of 1.1 meV, which is four spacings of the lower half of the modes. The modes have Bose–Einstein statistics, and the structure is frozen at every temperature. Anharmonicity, the long free paths of sound waves, any electrons' heat and a film's interfaces are left out.", "known_error": "It usually reads low, and it failed its check on films. For about 55 bulk oxide glasses at room temperature, it gave a median 0.8 of the measured value, and 0.65 to 1.1 for eight in ten. About a quarter of those were measured as diffusivities, which we multiplied by our own heat capacities. For 19 oxide and nitride films the median was 0.8 too, but that range was 0.5 to 1.6, and it predicted the changes between one laboratory's films no better than assuming none. In–Zn and In–Ga–Zn oxides read 0.45 to 0.75, and no oxide of Hf or Zr could be checked. Other temperatures are nearly unchecked, and the cold values can be much lower still, as Si₃N₄'s was at 100 K.", "cautions": ["Some of these results are doubtful; see the notes after them."], "at_300_k_w_per_m_k": 0.811, "along_x_y_and_z_at_300_k_w_per_m_k": [0.792, 0.865, 0.776], "by_temperature_w_per_m_k": {"100 K": 0.429, "150 K": 0.569, "200 K": 0.677, "250 K": 0.755, "300 K": 0.811, "400 K": 0.88, "500 K": 0.919, "600 K": 0.941}, "notes_on_the_results": {"cautions": ["In this cell, some interpolated modes away from Γ are imaginary, and are left out."]}}, "dielectric_response": {"method": "Perturbation theory in r²SCAN+rVV10 by our DFT code, on a shifted 2×2×2 mesh, with the ions' part from the harmonic modes at Γ. One soft mode can dominate that part in a cell.", "known_error": "These weren't themselves checked against measurements. In 356 oxide cells both constants were a median 2% above those of a method in VASP, whose static constant erred by about 25% against measured oxides. That one was 1.6 to 1.8 times too high for five of nine films with much La or Zr, and only 0.4 to 0.6 of the four highest measured constants, those of Nb₂O₅, SrTa₂O₆, LaLuO₃ and a bismuth borate.", "electronic_dielectric_constant": 5.88, "static_dielectric_constant": 33.3, "mean_born_charges_e": {"Hf": 4.81, "Lu": 3.76, "N": -3.33, "O": -2.73}}, "notes_on_the_results": {"remarks": ["2 of the 6 melts showed Bragg peaks at first, and ended amorphous only when cooled again, faster."]}, "run_times": ["r²SCAN+rVV10 relaxation, perturbation theory with a field and Allen–Feldman sums in our DFT code (102 atoms): 1,111 s on 16 vCPUs (AMD EPYC)."]}